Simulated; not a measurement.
{"formula": "La5Ge6", "space_group": "Cmmm", "property": "relaxed structure and formation energy", "method": {"name": "r²SCAN", "program": "dft", "known_error": "On alloys and other crystals with few anions or none in our tests, it missed measured formation enthalpies by 0.05 eV per atom and volumes by 1.5% on average. Its competing phases and elements may have used any of our builds. Put on one zero, their energies agreed within 0.13 meV per atom in nine of ten, but about one magnetic run in fifty ended in another state."}, "notes": ["A learned potential took the relaxation's first steps, and DFT finished it. No distortion of lower symmetry was looked for, except any that an order of spins or orbitals brings, so the crystal may be unstable against one.", "The states at the Fermi level are averaged over about 0.1 eV.", "A label such as La1 counts that element's sites, in the structure's order.", "The formation energy is relative to double hcp La and diamond Ge.", "Our list of phases has no other structure of this formula, so none was compared."], "structure": {"cell": {"a": 4.139, "b": 30.222, "c": 4.603}, "sites": [["La", "2a", 0, 0, 0], ["La", "4i", 0, 0.3874, 0], ["La", "4j", 0, 0.1974, 0.5], ["Ge", "4i", 0, 0.2784, 0], ["Ge", "4j", 0, 0.0938, 0.5], ["Ge", "4j", 0, 0.4587, 0.5]], "relaxed_in": "r²SCAN", "before_relaxation": {"source": "a calculated one from the Alexandria database", "space_group": "Cmmm", "cell": {"a": 4.141, "b": 30.223, "c": 4.623}, "sites": [["La", "2a", 0, 0, 0], ["La", "4i", 0, 0.3873, 0], ["La", "4j", 0, 0.1983, 0.5], ["Ge", "4i", 0, 0.2793, 0], ["Ge", "4j", 0, 0.0953, 0.5], ["Ge", "4j", 0, 0.4583, 0.5]]}}, "values": {"formation_energy_eV_per_atom": -0.879, "energy_above_hull_meV_per_atom": 31, "cohesive_energy_eV_per_atom": 4.78, "band_gap_eV": 0.0, "states_at_fermi_level_per_eV_per_atom": 0.52, "unenhanced_sommerfeld_coefficient_mJ_per_K2_per_mol_of_atoms": 1.22, "density_g_per_cm3": 6.52, "volume_Å3_per_atom": 26.17, "magnetic_order": "antiferromagnetic", "kind_of_order_is_decided_in_this_method": true, "net_moment_μB_per_formula_unit": 0.0, "dimensions_of_bonding": 3, "is_polar": false, "nearest_neighbours_Å": {"Ge–Ge": 2.49, "La–Ge": 3.13}, "neighbours": {"La1": "12 Ge (8 at 3.34 and 4 at 3.65 Å) and 4 La at 3.98 Å", "La2": "7 Ge (6 at 3.15 and 1 at 3.29 Å) and 8 La (2 at 3.98, 4 at 4.02 and 2 at 4.14 Å)", "La3": "7 Ge (1 at 3.13, 4 at 3.18 and 2 at 3.36 Å) and 8 La (2 at 3.79, 4 at 4.02 and 2 at 4.14 Å)", "Ge1": "2 Ge at 2.69 Å (101° apart) and 7 La (4 at 3.18, 1 at 3.29 and 2 at 3.36 Å)", "Ge2": "2 Ge at 2.61 Å (105° apart) and 7 La (1 at 3.13, 4 at 3.15 and 2 at 3.65 Å)", "Ge3": "3 Ge (1 at 2.49 and 2 at 2.61 Å) and 6 La (2 at 3.15 and 4 at 3.34 Å)"}, "lowest_mixture_of_other_formulas": [{"formula": "LaGe", "space_group": "Cmcm", "share_of_atoms": 0.636, "formation_energy_eV_per_atom": -0.942, "structure_is_from": "the Materials Project"}, {"formula": "La3Ge5", "space_group": "Fdd2", "share_of_atoms": 0.364, "formation_energy_eV_per_atom": -0.855, "structure_is_from": "the Materials Project"}], "energy_above_that_mixture_meV_per_atom": 31}, "notes_on_the_results": {"notes": ["The hull is built from a list of measured and predicted phases of these elements, in the same method. Most of those were relaxed by a learned potential and then loosely by DFT, which in a few left the potential's cell as it was. Unlike the crystal, the competing phases and elements weren't searched for opposed orders of spins that no one atom holds, which could lower some of them.", "The relaxed crystal is itself among the listed phases, one from Alexandria.", "Each spin is spread over several atoms or lies between them. The spin density's absolute value adds up to 0.94 μB per formula unit, and the moments within atomic spheres, without their signs, to 0.30. The state that counts as parallel spins has a net moment of 0.70 μB per formula unit. DFT often gives a metal weak moments that the real one lacks, so this one's may not be real."]}, "run_times": {"relaxation_and_ground_state": ["The learned potential PET-MAD, first guess at the structure, which DFT may not use (11 atoms): 12 s on 4 vCPUs (Intel Xeon).", "r²SCAN single point, 28 runs: from 18 s (11 atoms, 120 k-points, light settings) to 9.8 min (11 atoms, 432 k-points, spin-polarised) on 4 vCPUs (Intel Xeon), summing to 56 min.", "r²SCAN single point (22 atoms, 100 k-points, spin-polarised, light settings): 4 s on one H100 GPU.", "r²SCAN single point, 3 runs (spin-polarised): from 33 s (11 atoms, 200 k-points, light settings) to 2.4 min (22 atoms, 216 k-points) on 16 vCPUs (Intel Xeon), summing to 4.1 min.", "r²SCAN relaxation, 2 runs (11 atoms): 69 s (432 k-points, 4 steps) and 2.0 min (140 k-points, spin-polarised, 6 steps) on 4 vCPUs (Intel Xeon 6975P-C).", "r²SCAN relaxation (11 atoms, 140 k-points, 5 steps): 9 s on 16 vCPUs (AMD EPYC).", "r²SCAN single point with band energies (11 atoms, 432 k-points, bands at 177 k-points, spin-polarised): 8.8 min on 4 vCPUs (Intel Xeon).", "Together these used 5.7 vCPU-hours and 4 s of an H100."]}}